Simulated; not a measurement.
{"formula": "La5Y", "space_group": "Cmmm", "property": "magnetic ground state among collinear orders", "method": {"name": "r²SCAN", "program": "dft", "known_error": "On metals with no moment on V to Ni or in an f shell in our tests, it told rightly whether a magnet has a net moment or is an antiferromagnet in 4 of 7, gave moments to 7 of 18 that have no magnetic order, and made weak magnets' moments several times too large. Its competing phases and elements may have used any of our builds. Put on one zero, their energies agreed within 0.13 meV per atom in nine of ten, but about one magnetic run in fifty ended in another state."}, "notes": ["The moments are spins alone, and a site's is that within a sphere whose radius is about 0.4 of its atom's shortest bond.", "A label such as La1 counts that element's sites, in the structure's order.", "r²SCAN can give a metal moments that are too large, or that the real one lacks, and can choose the wrong order."], "caution": "Some of these results are doubtful; see the notes after them.", "values": {"magnetic_order": "antiferromagnetic", "net_moment_μB_per_formula_unit": 0.0, "list_of_orders": [{"order": "the ground state's order (spins opposed in all of the La2–La2 pairs at 3.72 Å and none of the La1–La1 pairs at 5.34 Å)", "energy_meV_per_magnetic_atom": -3.7}, {"order": "parallel spins (0.6 μB on only 1/5 of the La and 0.6 μB on Y)", "energy_meV_per_magnetic_atom": 0}, {"order": "spins opposed in all of the La1–La1 pairs at 5.34 Å (0.3 μB on only 1/5 of the La and 0.1 μB on Y)", "energy_meV_per_magnetic_atom": 20}]}, "structure": {"cell": {"a": 5.35, "b": 15.633, "c": 5.342}, "sites": [["La", "2a", 0, 0, 0], ["La", "4i", 0, 0.3338, 0], ["La", "4j", 0, 0.1679, 0.5], ["Y", "2c", 0.5, 0, 0.5]], "relaxed_in": "r²SCAN", "starting_structure": "a calculated one from the Alexandria database"}, "ground_state": {"method": "r²SCAN", "program": "dft", "energy_above_hull_meV_per_atom": 6}, "notes_on_the_results": {"notes": ["By their coarse meshes of k-points, the list's energies can be several meV off.", "Spins are opposed in all of the La3–La3 pairs at 3.71 Å and in all of the La2–La3 pairs at 3.72 Å.", "This is the lowest state found from 11 collinear starts. The list's distances and energies, per magnetic atom, are from rougher runs with fewer k-points, on the structure relaxed from parallel spins. With the two compared states relaxed and with the full k-points, this state lies 8.5 meV per magnetic atom below parallel spins. The list leaves out the state without moments, which lies at +28. The atoms that count as magnetic here are 3/5 of the La and all of the Y.", "In its magnetic order, a distortion shifts atoms by up to 0.02 Å, which is averaged out in the structure that is given."]}}